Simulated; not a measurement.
{"formula": "Tl2Pa3Se8", "space_group": "C2/m", "property": "band gap", "method": {"name": "HSE06, without phonons or spin–orbit coupling", "program": "dft", "known_error": "We have no test on such magnets, and in our tests on four magnetic dioxides of actinides HSE06 missed the measured gap by 0.3 eV on average."}, "notes": ["Spin–orbit coupling, which is left out, may narrow or close this gap.", "In our tests on 202 insulators with thallium, it took 0.15 eV off the gap in the median, and up to 1.0.", "HSE06 with spin–orbit coupling isn't set up here for magnets.", "Coordinates of k are in the reciprocal axes of the conventional cell.", "The remaining notes are on the crystal's structure and ground state.", "Few compounds of Pa have been made, so a missing competing phase is likelier than usual.", "A partly filled 5f shell has several states in r²SCAN, and a calculation can end in one that is up to 0.1 eV per atom above the lowest, with another gap and another ranking of the magnetic orders.", "r²SCAN puts the filled 5f levels of protactinium too high and the empty ones too low, so the real gap may be much wider than r²SCAN's.", "The ground state's two gaps alone don't show whether spin–orbit coupling has inverted the bands.", "r²SCAN+rVV10 can choose the wrong magnetic order, or give one to a crystal that really has none."], "caution": "The crystal's structure or ground state is in some doubt; see the notes after the results.", "values": {"band_gap_eV": 0.39, "gap_type": "direct", "valence_top_at": "zone-boundary point k = (0.5, 0.5, 0)", "conduction_bottom_at": "zone-boundary point k = (0.5, 0.5, 0)", "least_direct_gap_eV": 0.39, "band_gap_with_spin_orbit_eV": null, "sizes_of_the_largest_moments_within_atomic_spheres_μB": {"Pa": 0.47}}, "structure": {"cell": {"a": 15.334, "b": 8.303, "c": 7.247, "beta": 108.57}, "sites": [["Tl", "4i", 0.2663, 0, 0.8371], ["Pa", "2a", 0, 0, 0], ["Pa", "4h", 0, 0.2574, 0.5], ["Se", "4i", 0.1047, 0, 0.3976], ["Se", "4i", 0.3855, 0, 0.5406], ["Se", "8j", 0.1031, 0.2315, 0.8935]], "relaxed_in": "r²SCAN+rVV10", "starting_structure": "a calculated one from the Alexandria database"}, "ground_state": {"method": "r²SCAN+rVV10", "program": "dft", "energy_above_hull_meV_per_atom": 72, "band_gap_eV": 0.09, "band_gap_with_spin_orbit_eV": 0.07, "magnetic_order": "ferromagnetic", "kind_of_order_is_decided_in_this_method": false}, "notes_on_the_results": {"notes": ["Both edges belong to the majority spin.", "The conduction bands are as low at a point near k = (0, 0.5, 0), to within 0.01 eV.", "The remaining notes are on the crystal's structure and ground state.", "The ground state's moments on protactinium are the spins alone, without the orbital moments that spin–orbit coupling brings. The real moments on protactinium, and their order, may be quite different, or they may vanish.", "The magnetic order is undecided, since the lowest states are too close to rank with confidence."]}, "run_times": {"this_property": ["HSE06 single point with band energies, 3 runs (13 atoms, 24 k-points, spin-polarised): from 4.0 min to 16 min (both of those: bands at 4 k-points) on 16 vCPUs, summing to 25 min.", "PBEsol+U single point, 2 runs (13 atoms, 6 k-points, spin-polarised): 49 to 82 s each on 4 vCPUs (Intel Xeon).", "PBEsol+U search for the lowest filling of the orbitals (13 atoms, 6 k-points, spin-polarised, light settings): 94 s on 4 vCPUs (Intel Xeon).", "Together these used 6.9 vCPU-hours."]}}